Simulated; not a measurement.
{"formula": "Fe3Al", "space_group": "P2/m", "property": "optical response and colour of a metal", "method": {"name": "r²SCAN", "program": "dft", "known_error": "In our tests on 21 metals, its reflectance near 633 nm missed the measured one by 4 percentage points in the median, but by 19 to 28 in copper, TiN and AuAl₂, and in an earlier test by 38 in VN."}, "notes": ["The spectrum is that of independent particles, without local fields or spin–orbit coupling. The free electrons' damping isn't calculated, but taken as 0.1 eV. The transitions between bands are smeared by 0.1 eV, and their lifetimes, which would smooth peaks and dips, are left out.", "A reflectance is a flat surface's at normal incidence, and the colour is that of its mirror reflection in daylight. They and ε are means over polarisations. The film is free-standing and has that mean ε, and the sunlight is AM1.5G. The sphere is far smaller than the wavelength, and a value for a range is a mean over photon energy.", "These are the figures of the magnetic order that is given, and can change much with that order. The plasma energy and colour can be far off if the moments are false.", "The lowest plasmon is taken as the first energy at which ε₁ rises through zero with an ε₂ under 2, or under 5 if that zero is sharp. The strongest peak of energy loss can lie far higher. Over 8 eV ε₁ often grazes zero, so the plasmon can be many eV wide, and another zero could have counted. Its energy hasn't been tested against measurement.", "The remaining notes are on the crystal's structure and ground state.", "r²SCAN puts the magnetic metals Cr, Fe and Co too low in energy beside many of their compounds, so one that has been made can seem unstable, most of all where that element is among its competing phases.", "r²SCAN can give a metal moments that are too large, or that the real one lacks, and can choose the wrong order."], "caution": "The crystal's structure or ground state is in some doubt; see the notes after the results.", "values": {"unscreened_plasma_energy_of_free_electrons_eV": 5.68, "least_unscreened_plasma_energy_over_polarisations_eV": 5.41, "polarisation_of_plasmon_and_onset": "none, as they are those of the mean ε", "lowest_plasmon_eV": 16.88, "interband_onset_eV": null, "reflectance_percent": {"450 nm": 51, "550 nm": 55, "633 nm": 57, "650 nm": 57}, "permittivity_at_633_nm": {"ε1": -3.7, "ε2": 18}, "interband_ε2": {"0.5 eV": 41, "0.75 eV": 36, "1 eV": 30, "1.25 eV": 27, "1.5 eV": 23, "2 eV": 18, "3 eV": 13, "5 eV": 6.6}, "plasmonic_quality_−ε1/ε2_at_633_nm": 0.2, "colour_CIELAB": {"L*": 79, "a*": 0, "b*": 4, "C*": 4}, "sunlight_absorbed_by_an_opaque_piece_percent": 38, "daylight_through_a_10_nm_film_percent": 25, "width_of_hyperbolic_range_eV": 0.0, "absorption_of_a_small_sphere_in_water_um2_per_um3": {"400 to 700 nm": 17, "700 to 1350 nm": 5.4}, "mean_interband_ε2_from_800_to_2500_nm": 31}, "structure": {"cell": {"a": 2.527, "b": 4.047, "c": 4.861, "beta": 100.58}, "sites": [["Fe", "1a", 0, 0, 0], ["Fe", "2n", 0.2333, 0.5, 0.756], ["Al", "1g", 0.5, 0, 0.5]], "relaxed_in": "r²SCAN", "starting_structure": "a calculated one from the Alexandria database"}, "ground_state": {"method": "r²SCAN", "program": "dft", "energy_above_hull_meV_per_atom": 47, "magnetic_order": "ferromagnetic"}, "notes_on_the_results": {"notes": ["The free electrons' plasma energy is 5.68 eV (5.8 along b, 5.8 at 36° from a and 5.4 at 46° from c). The mean ε₁ first rises through zero at 5.81 eV, but with an ε₂ of 5.1 that is too damped to count as a plasmon. The lowest zero that is sharp, or has little loss, is the plasmon at 16.88 eV.", "Up to 8 eV, the mean ε₂ of the transitions between bands has local peaks of 8.2 at 6.6 eV and 7.6 at 7.7 eV. It is already over 1 at 0.3 eV, the lowest energy that is looked at, so no onset is given. A clear window, in which it stays under 1 just above the plasmon, is looked for only where the plasmon lies under 5 eV.", "At 633 nm, depending on the polarisation, the reflectance runs from 55 to 59%, a contrast of 4 points.", "The absorption of a small sphere of it in water has no strong, clear peak between 0.5 and 5 eV, but rises to 72 μm² per μm³ by 5 eV. The sphere's plasmon needs ε₁ near −3.5 and a small ε₂.", "From 7.23 eV to 7.71 eV, ε₁ is negative for one polarisation and positive for another, and that is the widest of several such stretches. But to count as hyperbolic it has to be larger in size than ε₂ in both, and no such range is 0.05 eV wide. Within that stretch it comes nearest at 7.59 eV, where ε is −1.8 + 6.9i along b and 1.7 + 6.5i nearly perpendicular to the ab plane.", "The remaining notes are on the crystal's structure and ground state.", "The crystal lies 47 meV per atom above another structure of this formula, one from our own calculations in space group R-3m."]}, "run_times": {"this_property": ["r²SCAN single point with independent-particle optics (4 atoms, 4,508 k-points, 2,254-point k-mesh for the optics, 63 bands, k·p interpolation between the k-points, spin-polarised): 1.7 min on 16 vCPUs (Intel Xeon)."]}}